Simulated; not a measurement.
{"material": "amorphous Mg₀.₆P₀.₄O₁.₆ on GaN", "family": "amorphous insulators on GaN and silicon carbide", "design": {"channel": "GaN", "host": "Mg", "guest": "P", "share": 0.4, "nitrogen": 0}, "what": "one cell of amorphous Mg₀.₆P₀.₄O₁.₆", "formula": "Mg27O72P18", "method": "Quenched from the melt with the learned potential PET-MAD, which also gave the vibrations, and relaxed with its cell in r²SCAN (our DFT code). The gap with vibrations is from one snapshot, so its difference from the gap at rest is noisy. A gap is at Γ. It passes over one filled level for every 20 anions, and up to as many empty ones that are spread over fewer than ten atoms. The optical permittivity is from r²SCAN in VASP.", "check_against_measurements": {"summary": "Barriers for holes were compared with 18 photoemission values from three groups, mostly of simple oxides on GaN. A change of insulator within one group's values was 0.63 eV off, against 1.03 eV for predicting no change, but among the metal oxides alone it was hardly better than predicting no change. Barriers for electrons failed the same check (1.6 eV off, no better than no change), and oxynitrides, the interface's own dipole and the other properties are unchecked.", "properties": {"barrier for holes": {"bar": "missed, with an error in a change of 0.63 eV, where 0.5 was allowed and predicting no change gives 1.03", "least_change_taken_as_resolved": "0.65 eV"}}, "failed": {"barrier for electrons": "an error in a change of 1.63 eV, against a bar of 0.50 and 1.60 for predicting no change"}}, "known_limit": "Against 12 measured cases on GaN and SiC, ten of this method's conduction edges were within about 0.8 eV, as often high as low. MgO's was about 3 eV too low, and that of an oxide of Al and Ti 1.5 eV too high. So a change in the barrier for electrons between insulators was no better than predicting none.", "caveats": ["By our own rule, a cell is partly crystallised if its cations' strongest Bragg peak is over half a perfect crystal's. Glassy ones have 0.15 to 0.4 of it, and some lie between.", "The hybrid's gaps of these glasses can miss those of real films by about 2 eV either way. Silica's is 9.9 eV against a measured 8.9 (Afanas'ev and Stesmans, 2000), and MgO's barriers on GaN are 2.3 eV for holes and 0.1 for electrons, against a measured 1.2 and 2.8 (Supardan and colleagues, 2019)."], "quench_ps": 13.8, "partly_crystallised": false, "density_g_cm3": 2.757, "optical_permittivity_zz": 2.432, "gap_ev": {"r2scan": 5.129, "hse06": 6.242, "dielectric_dependent_pbe0": 8.625, "dielectric_dependent_pbe0_with_vibrations": 8.287}, "cations": {"Mg": {"anions_around": 5.148, "median_bond_angstrom": 2.044}, "P": {"anions_around": 4.0, "median_bond_angstrom": 1.534}}, "largest_force_left_ev_angstrom": 0.046, "structure_from_learned_potential": {"lattice_angstrom": [[11.334, 0.0, 0.0], [0.0, 11.334, 0.0], [0.0, 0.0, 11.334]], "sites_fractional": [["O", 0.217, 0.3048, 0.2948], ["O", 0.8349, 0.0491, 0.9875], ["O", 0.9094, 0.3915, 0.6245], ["O", 0.2281, 0.0859, 0.3446], ["Mg", 0.9342, 0.8185, 0.376], ["O", 0.6216, 0.5997, 0.9805], ["O", 0.67, 0.3146, 0.6504], ["Mg", 0.2351, 0.6065, 0.8723], ["P", 0.8827, 0.1233, 0.8744], ["Mg", 0.3974, 0.1719, 0.0993], ["O", 0.2555, 0.7691, 0.8386], ["Mg", 0.3813, 0.0143, 0.3111], ["Mg", 0.8481, 0.9854, 0.6121], ["O", 0.3029, 0.9336, 0.9726], ["Mg", 0.2986, 0.8566, 0.6799], ["O", 0.0621, 0.3899, 0.7909], ["Mg", 0.4158, 0.3553, 0.9183], ["P", 0.6978, 0.4352, 0.2967], ["Mg", 0.753, 0.254, 0.518], ["Mg", 0.4519, 0.5382, 0.4199], ["O", 0.1226, 0.4172, 0.5757], ["O", 0.006, 0.6217, 0.563], ["O", 0.8879, 0.0375, 0.771], ["O", 0.4536, 0.192, 0.936], ["Mg", 0.6514, 0.0074, 0.4598], ["P", 0.004, 0.7459, 0.6218], ["O", 0.4808, 0.5137, 0.5875], ["O", 0.1353, 0.7854, 0.6016], ["O", 0.7019, 0.9477, 0.1203], ["O", 0.1011, 0.8366, 0.99], ["O", 0.2734, 0.013, 0.5825], ["Mg", 0.2478, 0.3726, 0.4462], ["O", 0.3066, 0.7824, 0.1416], ["P", 0.1787, 0.1778, 0.2573], ["P", 0.3818, 0.8709, 0.0777], ["O", 0.3813, 0.3547, 0.0993], ["P", 0.1944, 0.8711, 0.9042], ["Mg", 0.8073, 0.7117, 0.8058], ["O", 0.6666, 0.9455, 0.6289], ["O", 0.3408, 0.515, 0.9708], ["O", 0.0157, 0.9604, 0.3964], ["O", 0.82, 0.7213, 0.9732], ["O", 0.4528, 0.1385, 0.6431], ["O", 0.4558, 0.1739, 0.2721], ["O", 0.2734, 0.1504, 0.7537], ["Mg", 0.6539, 0.7825, 0.9888], ["P", 0.5264, 0.255, 0.3505], ["O", 0.2973, 0.8532, 0.375], ["O", 0.9554, 0.6053, 0.1402], ["O", 0.8826, 0.4611, 0.9065], ["O", 0.8813, 0.6435, 0.3536], ["O", 0.3914, 0.7726, 0.559], ["P", 0.415, 0.5129, 0.702], ["Mg", 0.9138, 0.5005, 0.4706], ["P", 0.3388, 0.4826, 0.105], ["O", 0.7947, 0.2247, 0.856], ["P", 0.7564, 0.0792, 0.1001], ["O", 0.492, 0.5813, 0.8], ["O", 0.5954, 0.4006, 0.8887], ["O", 0.8225, 0.1089, 0.2084], ["O", 0.0757, 0.5718, 0.9102], ["Mg", 0.9643, 0.761, 0.0519], ["Mg", 0.8071, 0.5611, 0.0457], ["O", 0.6166, 0.322, 0.2671], ["Mg", 0.2574, 0.6585, 0.2686], ["O", 0.2841, 0.2351, 0.5429], ["O", 0.7362, 0.8933, 0.3417], ["O", 0.4933, 0.9279, 0.4214], ["O", 0.7116, 0.5568, 0.7808], ["O", 0.2782, 0.5468, 0.4203], ["O", 0.404, 0.3848, 0.7426], ["O", 0.6829, 0.7475, 0.1759], ["O", 0.2946, 0.5741, 0.7041], ["O", 0.7563, 0.4652, 0.1826], ["Mg", 0.6255, 0.2013, 0.9013], ["Mg", 0.7804, 0.3818, 0.7612], ["Mg", 0.1704, 0.9556, 0.4475], ["P", 0.0372, 0.3511, 0.6572], ["O", 0.1611, 0.9555, 0.8067], ["O", 0.2172, 0.5094, 0.1574], ["Mg", 0.5088, 0.3029, 0.6075], ["P", 0.6025, 0.9293, 0.7493], ["O", 0.0153, 0.4792, 0.3146], ["Mg", 0.1869, 0.6, 0.5563], ["O", 0.4579, 0.3484, 0.4207], ["Mg", 0.094, 0.3822, 0.1863], ["O", 0.4663, 0.7125, 0.3618], ["O", 0.613, 0.0418, 0.8251], ["O", 0.613, 0.5322, 0.3369], ["Mg", 0.4279, 0.0731, 0.8195], ["P", 0.7542, 0.8546, 0.2154], ["O", 0.8859, 0.8412, 0.1939], ["Mg", 0.1078, 0.1171, 0.7829], ["O", 0.0437, 0.1904, 0.259], ["O", 0.0575, 0.3769, 0.0165], ["P", 0.3175, 0.1367, 0.6247], ["O", 0.4212, 0.5586, 0.1808], ["O", 0.4667, 0.9117, 0.7435], ["O", 0.4155, 0.9819, 0.1476], ["O", 0.8128, 0.0968, 0.4861], ["P", 0.4148, 0.8156, 0.4355], ["O", 0.0469, 0.2192, 0.6537], ["O", 0.0838, 0.6963, 0.2952], ["O", 0.7785, 0.3962, 0.3997], ["Mg", 0.5524, 0.6541, 0.2214], ["O", 0.489, 0.8162, 0.021], ["P", 0.985, 0.606, 0.2726], ["Mg", 0.9266, 0.0909, 0.3461], ["O", 0.5985, 0.1825, 0.4385], ["O", 0.9657, 0.7387, 0.7494], ["O", 0.6654, 0.8244, 0.8121], ["P", 0.6088, 0.5331, 0.8653], ["O", 0.2283, 0.1541, 0.1353], ["O", 0.9128, 0.8251, 0.5579], ["O", 0.6582, 0.1589, 0.0657], ["O", 0.004, 0.1638, 0.9072], ["P", 0.018, 0.4513, 0.9149]]}, "structure_after_r2scan": {"lattice_angstrom": [[11.366, 0.014, 0.232], [0.014, 11.332, 0.032], [0.232, 0.032, 11.066]], "sites_fractional": [["O", 0.1976, 0.3013, 0.2984], ["O", 0.8301, 0.0347, 0.9811], ["O", 0.909, 0.3811, 0.6162], ["O", 0.2109, 0.0838, 0.3512], ["Mg", 0.9245, 0.821, 0.3855], ["O", 0.6209, 0.6092, 0.9818], ["O", 0.6664, 0.2948, 0.6826], ["Mg", 0.2417, 0.598, 0.8722], ["P", 0.8885, 0.11, 0.8684], ["Mg", 0.4067, 0.1718, 0.1017], ["O", 0.2583, 0.7613, 0.8433], ["Mg", 0.3723, 0.0253, 0.3238], ["Mg", 0.8673, 0.9915, 0.5853], ["O", 0.3211, 0.9244, 0.9732], ["Mg", 0.3051, 0.857, 0.6806], ["O", 0.0487, 0.3602, 0.7878], ["Mg", 0.4243, 0.3554, 0.9209], ["P", 0.7009, 0.4423, 0.2918], ["Mg", 0.747, 0.2654, 0.5274], ["Mg", 0.4519, 0.5491, 0.4046], ["O", 0.1273, 0.4083, 0.5737], ["O", 0.0125, 0.6179, 0.5723], ["O", 0.8947, 0.0291, 0.7583], ["O", 0.4566, 0.192, 0.9311], ["Mg", 0.6415, 0.0149, 0.4667], ["P", 0.0055, 0.7448, 0.6272], ["O", 0.4903, 0.5086, 0.5748], ["O", 0.1283, 0.7996, 0.5921], ["O", 0.6941, 0.9472, 0.1261], ["O", 0.1073, 0.8494, 0.9972], ["O", 0.2708, 0.0202, 0.5835], ["Mg", 0.2609, 0.3726, 0.4375], ["O", 0.2924, 0.7847, 0.1493], ["P", 0.1701, 0.1739, 0.2566], ["P", 0.3812, 0.8671, 0.0928], ["O", 0.3832, 0.3542, 0.1063], ["P", 0.2072, 0.8693, 0.9091], ["Mg", 0.8114, 0.7197, 0.7988], ["O", 0.665, 0.9402, 0.6249], ["O", 0.3475, 0.5132, 0.9717], ["O", 0.9895, 0.9707, 0.4345], ["O", 0.8238, 0.7299, 0.9705], ["O", 0.4558, 0.1222, 0.654], ["O", 0.4669, 0.1722, 0.2751], ["O", 0.2689, 0.1662, 0.7527], ["Mg", 0.6604, 0.7915, 0.9913], ["P", 0.521, 0.2722, 0.3446], ["O", 0.2937, 0.8617, 0.3825], ["O", 0.9609, 0.6204, 0.1379], ["O", 0.8833, 0.4598, 0.9069], ["O", 0.8764, 0.6499, 0.3581], ["O", 0.3945, 0.7698, 0.5571], ["P", 0.426, 0.5119, 0.6957], ["Mg", 0.908, 0.5064, 0.4739], ["P", 0.3369, 0.4807, 0.109], ["O", 0.808, 0.217, 0.8547], ["P", 0.7481, 0.0776, 0.0932], ["O", 0.5006, 0.5832, 0.7925], ["O", 0.5998, 0.4083, 0.8961], ["O", 0.8123, 0.1132, 0.2006], ["O", 0.0844, 0.5503, 0.8899], ["Mg", 0.9615, 0.7791, 0.05], ["Mg", 0.8158, 0.5698, 0.0453], ["O", 0.6259, 0.3249, 0.2624], ["Mg", 0.2503, 0.6564, 0.2722], ["O", 0.319, 0.2391, 0.5371], ["O", 0.7316, 0.8955, 0.3518], ["O", 0.4885, 0.9364, 0.4229], ["O", 0.7201, 0.5599, 0.7791], ["O", 0.277, 0.5512, 0.4188], ["O", 0.4144, 0.3855, 0.7438], ["O", 0.6931, 0.7453, 0.1823], ["O", 0.3044, 0.5708, 0.7003], ["O", 0.7769, 0.462, 0.1803], ["Mg", 0.6293, 0.1985, 0.8726], ["Mg", 0.7848, 0.3798, 0.7727], ["Mg", 0.1555, 0.9522, 0.4616], ["P", 0.0357, 0.3368, 0.6473], ["O", 0.1898, 0.9562, 0.8069], ["O", 0.211, 0.505, 0.1565], ["Mg", 0.5114, 0.2875, 0.6203], ["P", 0.601, 0.9218, 0.7482], ["O", 0.0103, 0.4869, 0.3143], ["Mg", 0.1872, 0.5869, 0.5628], ["O", 0.4373, 0.3717, 0.3768], ["Mg", 0.0846, 0.3817, 0.1867], ["O", 0.4655, 0.7246, 0.3478], ["O", 0.6095, 0.0309, 0.8293], ["O", 0.6124, 0.541, 0.3156], ["Mg", 0.422, 0.0624, 0.8307], ["P", 0.7521, 0.8573, 0.2222], ["O", 0.8858, 0.8558, 0.199], ["Mg", 0.1105, 0.1065, 0.7691], ["O", 0.0361, 0.1797, 0.248], ["O", 0.0501, 0.3665, 0.0166], ["P", 0.3242, 0.1383, 0.6269], ["O", 0.4106, 0.562, 0.1859], ["O", 0.466, 0.9015, 0.7483], ["O", 0.4124, 0.9803, 0.1573], ["O", 0.7935, 0.1092, 0.4788], ["P", 0.4132, 0.8212, 0.4319], ["O", 0.0472, 0.2054, 0.6331], ["O", 0.0796, 0.7044, 0.3021], ["O", 0.7681, 0.4095, 0.4073], ["Mg", 0.5422, 0.6671, 0.191], ["O", 0.4937, 0.8, 0.0559], ["P", 0.983, 0.6149, 0.2736], ["Mg", 0.9122, 0.0935, 0.3405], ["O", 0.5782, 0.2217, 0.4576], ["O", 0.9795, 0.7399, 0.7617], ["O", 0.6631, 0.8174, 0.8114], ["P", 0.613, 0.5392, 0.8656], ["O", 0.2358, 0.1509, 0.1374], ["O", 0.8993, 0.8076, 0.571], ["O", 0.6527, 0.1548, 0.0511], ["O", 0.0097, 0.1397, 0.906], ["P", 0.0168, 0.4372, 0.909]]}, "run_times": ["r²SCAN and HSE06 on the channel's crystal in our DFT code (4 atoms): 11 s on 16 vCPUs (Intel Xeon).", "melt, quench and vibrations of the glass with PET-MAD, 6 runs (117 atoms): 2,552 to 2,746 s each on 4 vCPUs (AMD EPYC).", "r²SCAN relaxation of the glass in our DFT code, 6 runs (117 atoms): 123 to 1,277 s each on 16 vCPUs (AMD EPYC, Intel Xeon).", "levels of the glass in our DFT code, once with HSE06 and twice with dielectric-dependent PBE0, 6 runs (117 atoms): 252 to 378 s each on 16 vCPUs (AMD EPYC, Intel Xeon).", "melt and quench of the insulator on the channel with PET-MAD, 10 runs (307 atoms): 865 to 2,162 s each on 16 vCPUs (AMD EPYC, Intel Xeon).", "r²SCAN relaxation of the stack in our DFT code, 10 runs (397 atoms): 474 to 1,137 s each on 16 vCPUs (Intel Xeon)."]}